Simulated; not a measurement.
{"formula": "CuCo2O4", "space_group": "I4_1/amd", "property": "refractive index and optical absorption", "method": {"name": "r²SCAN+U by independent particles, moved to HSE06's gap, without excitons, local fields, phonons or spin–orbit coupling", "program": "dft", "known_error": "In our test on pyrite, in which so large a shift was set by d levels, this method put the edge of absorption over 1 eV too high."}, "notes": ["The onsets share the error of HSE06's gap. In our tests on nine magnetic oxides of copper, HSE06's gap was always wider than the measured one, by 1.4 eV on average.", "The remaining notes are on the crystal's structure and ground state.", "r²SCAN binds monovalent Cu in oxides too weakly against divalent Cu and the metal, by about 0.1 eV for each Cu atom in our test against measurement. So it makes Cu₂O unstable against CuO and Cu, though the real one is stable.", "r²SCAN+U can choose the wrong magnetic order, or give one to a crystal that really has none."], "caution": "Some of these results are doubtful; see the notes after them.", "structure": {"origin_choice": 2, "cell": {"a": 5.861, "c": 7.481}, "sites": [["Cu", "4a", 0, 0.75, 0.125], ["Co", "8d", 0, 0, 0.5], ["O", "16h", 0, 0.0402, 0.2475]], "relaxed_in": "r²SCAN+U (U = 2.3 eV on Co)", "starting_structure": "a calculated one from the Open Quantum Materials Database"}, "values": {"refractive_index_at_long_wavelengths": 2.46, "electronic_permittivity": 6.06, "refractive_index_at_589_nm": 2.63, "refractive_index_at_589_nm_by_polarisation": {"across c": 2.65, "along c": 2.6}, "birefringence_at_long_wavelengths": 0.039, "birefringence_at_589_nm": 0.052, "abbe_number": null, "onset_of_direct_absorption_at_1_per_μm_eV": 2.61, "onset_above_band_gap_eV": 0.14, "onset_of_direct_absorption_at_10_per_μm_eV": 2.96, "direct_absorption_at_589_nm_per_μm": 0, "efficiency_of_an_ideal_solar_cell_0.5_μm_thick_by_direct_absorption_percent": 9.6}, "ground_state": {"method": "r²SCAN+U", "program": "dft", "energy_above_hull_meV_per_atom": 21, "magnetic_order": "ferromagnetic", "kind_of_order_is_decided_in_this_method": false}, "notes_on_the_results": {"notes": ["The shift to HSE06's gap, of 2.29 eV, is probably set by d or f levels. It would then be false for the other transitions, and this spectrum far from the real one.", "Every transition is moved up by 2.29 eV, which makes the least direct gap 2.61 eV, as in HSE06. The band gap in HSE06 is 2.48 eV, and without phonons nothing is absorbed between the two.", "The transition across r²SCAN+U's least direct gap, at Γ, is forbidden or nearly so: its Kane energy 2|p|²/m is under 0.01 eV. No transition at that point up to 3.0 eV higher has a mean Kane energy of 1 eV.", "The polarisations' onsets lie close together: their spread, from where one reaches 1 per μm to where all do, is 0.02 eV.", "Up to 10 eV, the mean ε₂, smoothed by 0.1 eV, has 5 peaks, of which the lowest in energy and the most prominent are 2.2 at 3.1 eV, 3.2 at 3.6 eV, 9.7 at 5.7 eV and 4.6 at 9.5 eV.", "The mean index rises by 0.2408 from 656 to 486 nm, for an Abbe number of 6.8, which doesn't count, since the crystal absorbs at or near those wavelengths.", "Sunlight (AM1.5G) offers 6.5 mA/cm² above the band gap of 2.48 eV, of which a film 500 nm thick on a mirror, with no reflection at its front, absorbs 4.8 by direct transitions. With only the radiative loss of a perfect absorber with that gap, a film's efficiency would be 9.6%. That is as uncertain as the absorption near the edge.", "The shift exceeds the gap that it corrects, so the strength of the absorption near the edge is uncertain. Where that absorption is strong, the index is uncertain too, even at long wavelengths. In a magnet one shift for all transitions is crude, and those within an ion's own shell, which colour many such crystals, are missing.", "If this gap lies between the filled and the empty d levels of Co, HSE06 may overstate it, since in pyrite it sets such levels over 1 eV farther apart than GW does (Zhang and Jiang, 2021, Front. Chem. 9, 747972). The onsets would then be too high, and the index too low.", "The remaining notes are on the crystal's structure and ground state.", "The crystal's relaxation began in space group Fd-3m with 14 atoms in the primitive cell, and didn't keep that symmetry.", "One compound that might be among its lowest competing phases, Cu₅Co₁₉O₃₂ (structure by analogy, space group R3m, with 56 atoms in its primitive cell), went uncalculated, so the energy above the hull may be too low.", "The crystal has moments on Cu, which has no U, and in our tests on such compounds so narrow a gap in r²SCAN+U was typically a seventh of HSE06's."]}, "run_times": {"this_property": ["HSE06 single point with band energies (14 atoms, 75 k-points, bands at 6 k-points, spin-polarised): 33 s on 16 vCPUs (AMD EPYC).", "r²SCAN+U single point with independent-particle optics (14 atoms, 7×7×7 k-mesh, 131 bands, k·p interpolation between the k-points, spin-polarised): 1.8 min on 4 vCPUs (AMD EPYC).", "r²SCAN+U single point with independent-particle optics (14 atoms, 7×7×7 k-mesh, 1 k-point for the optics, 37 empty bands, spin-polarised): 89 s on 4 vCPUs (AMD EPYC).", "Together these used 22 vCPU-minutes."]}}